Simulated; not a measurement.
{"formula": "HfCo4Al", "space_group": "F-43m", "property": "electric field gradients and quadrupole couplings", "method": {"name": "r²SCAN", "program": "dft", "known_error": "In our tests on 74 crystals, none a known magnet or with a U, 83 quadrupole couplings lay typically 10% from the measured ones, but small ones can be far off, and in four salts with nearly degenerate d orbitals Fe's Mössbauer splittings were mostly 1.6 to 3 times too large."}, "notes": ["The gradients are for atoms at rest. Vzz is the tensor's principal value of largest size. A coupling is the size of eQVzz/h, for the isotope's tabulated quadrupole moment Q (Stone, IAEA, INDC(NDS)-0833, 2021).", "Spin–orbit coupling is left out, which can move the gradients at and beside Hf. In our tests it moved some heavy elements' by next to nothing, and Bi's in Bi₂Se₃ by over half.", "The gradients are those of the magnetic state, whose order, uneven filling of the orbitals or slight distortion can give a site a gradient or an asymmetry that the structure's symmetry forbids. Where it makes a site's atoms differ, the largest is given. An NQR line leaves out the hyperfine field of that order, which would split it.", "The remaining notes are on the crystal's structure and ground state.", "r²SCAN puts the magnetic metals Cr, Fe and Co too low in energy beside many of their compounds, so one that has been made can seem unstable, most of all where that element is among its competing phases.", "r²SCAN can give a metal moments that are too large, or that the real one lacks, and can choose the wrong order."], "structure": {"cell": {"a": 6.753}, "sites": [["Hf", "4a", 0, 0, 0], ["Co", "16e", 0.6253, 0.6253, 0.6253], ["Al", "4c", 0.25, 0.25, 0.25]], "relaxed_in": "r²SCAN", "starting_structure": "a calculated one from the Alexandria database"}, "values": {"sites": {"Hf": {"Vzz_1e21_V_per_m2": 0.0}, "Co": {"Vzz_1e21_V_per_m2": -4.88, "asymmetry": 0.0, "Vzz_axis": "along ⟨111⟩", "isotope": "59Co", "quadrupole_coupling_size_MHz": 49.6, "highest_NQR_line_MHz": 10.6}, "Al": {"Vzz_1e21_V_per_m2": 0.0}}}, "ground_state": {"method": "r²SCAN", "program": "dft", "energy_above_hull_meV_per_atom": 89, "magnetic_order": "ferromagnetic"}, "notes_on_the_results": {"notes": ["Among the atoms of Co, Vzz lies along 4 different directions.", "By Löwdin's projections, Co's d orbitals hold 7.80 electrons, and dxy + dx²−y² − (dxz + dyz)/2 − dz² is +0.03, with z along the axis of Vzz. These counts move charge from anions to cations, so they compare only between sites with like neighbours, and to about 0.03 electron. A positive imbalance makes Vzz more positive, but uneven p orbitals, which aren't counted, often outweigh it."]}, "run_times": {"this_property": ["r²SCAN single point with electric field gradients, 2 runs (6 atoms, spin-polarised): 47 s (13×13×13 k-mesh) and 2.0 min (17×17×17 k-mesh) on 4 vCPUs (AMD EPYC).", "r²SCAN single point (6 atoms, 12×12×12 k-mesh, spin-polarised): 74 s on 4 vCPUs (AMD EPYC).", "Together these used 16 vCPU-minutes."]}}